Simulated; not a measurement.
{"formula": "EuHf(PO4)2", "space_group": "C2/m", "property": "refractive index and optical absorption", "method": {"name": "r²SCAN by independent particles, moved to HSE06's gap, without excitons, local fields, phonons or spin–orbit coupling", "program": "dft", "known_error": "We have no test on magnets, and in our tests on 54 other crystals with direct gaps over 1.2 eV, it missed the refractive index measured below the gap by 3% on average."}, "notes": ["The onsets share the error of HSE06's gap. In our tests on three rock-salt chalcogenides of divalent europium, HSE06's gap was 1 to 1.5 eV narrower than the measured one, and we have no test on its other compounds.", "Coordinates of k are in the reciprocal axes of the conventional cell.", "The remaining notes are on the crystal's structure and ground state.", "r²SCAN can make the volume of a compound of divalent Eu 5% too small.", "r²SCAN puts europium's filled 4f states too high, so the real gap may be much wider than r²SCAN's.", "With spin–orbit coupling a gap in r²SCAN is usually too narrow, so it needn't be nearer the real one than the gap without.", "r²SCAN can choose the wrong magnetic order, or give one to a crystal that really has none."], "caution": "Some of these results are doubtful; see the notes after them.", "values": {"refractive_index_at_long_wavelengths": 1.69, "electronic_permittivity": 2.85, "refractive_index_at_589_nm": 1.72, "refractive_index_at_589_nm_by_polarisation": {"along b": 1.68, "at 4° from a": 1.69, "nearly perpendicular to the ab plane": 1.78}, "birefringence_at_long_wavelengths": 0.072, "birefringence_at_589_nm": 0.098, "abbe_number": 25, "onset_of_direct_absorption_at_1_per_μm_eV": 3.1, "onset_above_band_gap_eV": 0.08, "onset_of_direct_absorption_at_10_per_μm_eV": 5.09, "direct_absorption_at_589_nm_per_μm": 0, "efficiency_of_an_ideal_solar_cell_0.5_μm_thick_by_direct_absorption_percent": 3.5}, "structure": {"cell": {"a": 8.321, "b": 5.324, "c": 7.497, "beta": 92.39}, "sites": [["Eu", "2a", 0, 0, 0], ["Hf", "2c", 0, 0, 0.5], ["P", "4i", 0.3635, 0, 0.7287], ["O", "4i", 0.2357, 0, 0.5755], ["O", "4i", 0.2987, 0, 0.913], ["O", "8j", 0.0306, 0.2627, 0.2971]], "relaxed_in": "r²SCAN", "starting_structure": "a calculated one, made by putting other elements into a structure from the Materials Project or the Crystallography Open Database and relaxing it with the learned potential PET-OMat"}, "ground_state": {"method": "r²SCAN", "program": "dft", "energy_above_hull_meV_per_atom": 11, "magnetic_order": "ferromagnetic", "kind_of_order_is_decided_in_this_method": false}, "notes_on_the_results": {"notes": ["Every transition is moved up by 2.25 eV, which makes the least direct gap 3.02 eV, as in HSE06. That is also its band gap.", "The transition across r²SCAN's least direct gap, at the zone-boundary point k = (1, 0, 0), is forbidden or nearly so: its Kane energy 2|p|²/m is under 0.01 eV. No transition at that point up to 3.0 eV higher has a mean Kane energy of 1 eV.", "Some polarisation reaches 1 per μm at 3.08 eV, and at 3.72 eV all of them do, a spread of 0.65 eV. The first polarisation lies at 9° from c and the last along a, 79° apart.", "Up to 10 eV, the mean ε₂, smoothed by 0.1 eV, has 5 peaks, of which the lowest in energy and the most prominent are 0.55 at 3.3 eV, 0.66 at 5.2 eV, 0.32 at 7.1 eV and 2.9 at 9.0 eV.", "Sunlight (AM1.5G) offers 1.8 mA/cm² above the band gap of 3.02 eV, of which a film 500 nm thick on a mirror, with no reflection at its front, absorbs 1.4. With only the radiative loss of a perfect absorber with that gap, a film's efficiency would be 3.5%. That is as uncertain as the absorption near the edge.", "The shift exceeds the gap that it corrects, so the strength of the absorption near the edge is uncertain. Where that absorption is strong, the index is uncertain too, even at long wavelengths. In a magnet one shift for all transitions is crude, and those within an ion's own shell, which colour many such crystals, are missing. r²SCAN misplaces the f levels of Eu, so the transitions from or to them are unreliable.", "Spin–orbit coupling, which is left out, narrows the band gap by an estimated 0.28 eV, and may move the onsets by as much. The Abbe number would be lower, with the edge so near to blue light.", "The remaining notes are on the crystal's structure and ground state.", "Another structure of this formula, one built by analogy with a form of SrTiP₂O₈, in space group C2/c, lies 7 meV per atom below the crystal.", "Going by its formulas, the lowest mixture of competing phases holds more trivalent Eu than the crystal does. r²SCAN binds that ion too weakly, and so puts the crystal too low against that mixture.", "The magnetic order is undecided, since the lowest states are too close to rank with confidence."]}, "run_times": {"this_property": ["HSE06 single point with band energies (12 atoms, 48 k-points, bands at 4 k-points, spin-polarised): 49 s on 16 vCPUs (Intel Xeon).", "r²SCAN single point with independent-particle optics (12 atoms, 240 k-points, 120-point k-mesh for the optics, 108 bands, k·p interpolation between the k-points, spin-polarised): 48 s on 16 vCPUs (Intel Xeon).", "r²SCAN single point with independent-particle optics (12 atoms, 240 k-points, 1 k-point for the optics, 33 empty bands, spin-polarised): 74 s on 16 vCPUs (Intel Xeon).", "Together these used 46 vCPU-minutes."]}}